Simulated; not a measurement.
{"material": "amorphous SiO₂/largely crystalline HfO₂ with an oxide layer of 75% Pm and 25% Ce", "family": "dipole layers between amorphous silica and largely crystalline hafnia", "design": {"dopant": "Ce", "codopant": "Pm", "share": 75}, "added_cations_1e14_per_cm2": {"Ce": 1.81, "Pm": 5.44}, "method": "Learned potentials made this structure. NEP89 quenched the two films, and PET-MAD relaxed them, and then, with every mass set to 25 u, melted the middle of the stack at 5000 K, held it at 3200 K for 4.5 ps, cooled it to 1400 K in 9 ps and then to 100 K, and relaxed it. r²SCAN in our DFT code at 500 eV (PAW, Γ point, dipole correction) then relaxed it for up to 12 steps, towards 0.12 eV/Å. Atoms tagged 0 stayed where the potentials put them, and those tagged 2 moved as one body. The undoped stacks' and crystalline oxides' values were calculated beforehand in our DFT code, with the same PAW files. A threshold shift is the vacuum step of a blank, which is the same stack with a layer of HfO₂, less this stack's. The learned potential is poor for open 4f shells, so it melted La in place of Pm, and only the DFT relaxation tells the two apart. There Pm is trivalent, with its 4f electrons held in the core, so their levels are left out of the gap.", "check_against_measurements": "This method missed its check: for six elements, differences between mean shifts were 0.32 V off, where 0.25 was allowed and predicting no change gives 0.44. That supports a large change's direction, and not its size. The other quantities are unchecked. No measured shift was compared for Ce. No measured shift was compared for Pm.", "limits": "There is no silicon channel, gate metal or fixed charge, and the layer was put at the interface by hand. The potentials have no explicit long-range electrostatics. PET-MAD's energies favour large dipoles more than r²SCAN's do, so it probably exaggerates differences between layers. The slab's free faces can set its gap. The melt's height is fixed by an assumed volume for each oxide, which the added thickness mostly repeats.", "note": "This is one small glass. Its step scatters from glass to glass by 0.6 to 1.2 V, depending on the layer, so only the mean of many is a prediction. A state's shares are as our DFT code divides it among the atoms, and another division would give other shares.", "caution": "Some of these results are doubtful; see the notes after them.", "zero_of_the_shifts": "The blank only adds HfO₂ to HfO₂, which should shift nothing, yet its vacuum step lies 0.26 ± 0.05 V from that of the stack with no layer, for an unknown cause. So the zero of these shifts is unsure by about that much, and those from the blank were mostly more negative than the measured ones.", "threshold_shift_of_all_cells_V": {"mean": -0.546, "standard_error": 0.064, "cells": 127, "mean_from_the_stack_with_no_layer": -0.279}, "r2SCAN": {"vacuum_step_hafnia_less_silica_eV": -1.24, "slab_gap_eV": 1.433, "highest_filled_state_shares": {"O": 0.94, "Si": 0.0, "Hf": 0.05, "Pm": 0.01, "Ce": 0.0}, "lowest_empty_state_shares": {"O": 0.04, "Si": 0.0, "Hf": 0.0, "Pm": 0.0, "Ce": 0.95}, "threshold_shift_V": 0.492, "largest_force_left_eV_per_angstrom": 0.497, "dopants": {"Ce": {"effective_coordination_number": 4.16, "oxygen_bond_angstrom": 2.169, "share_of_its_oxygens_on_Si": 0.75, "share_of_its_oxygens_on_Hf": 0.25}, "Pm": {"effective_coordination_number": 6.12, "oxygen_bond_angstrom": 2.41, "share_of_its_oxygens_on_Si": 0.37, "share_of_its_oxygens_on_Hf": 0.73}}, "Si_O_Si_bridges": 40, "oxygens_on_one_Si": 16, "O_O_bonds": 0}, "structure_from_the_learned_potentials": {"cell_angstrom": [10.5, 10.5, 29.0], "elements": "O Si Si O Si Si O O O O O O O O Si Si O Si O O Si O Si O O O O O O O O O Si Si Si Si O Si O O O O O O O O O Si Si Si O O Si O Si Si Si O O Si O Si O O O O O O O O Si O O O O Hf O Hf Hf O O Hf O O Hf O O O O O O O O O Hf O O O O Hf Hf O Hf Hf Hf O O Hf O Hf O O Hf Hf Hf O Hf O Hf Hf O Hf O O O O O O O O O O O O Hf O O Hf O O Hf Hf O O Pm O Pm Pm O O O O O O Ce O O Ce O O Pm Pm Pm O O", "tags": "001111010100100111101010100001111000001110011111100001000101111000001001212112212111211222221112121212211222212222211212111111122121111222211212111111111111111111111", "positions_angstrom": [[3.792, 8.636, 7.473], [7.759, 6.128, 5.74], [9.789, 1.235, 9.335], [6.569, 5.736, 10.367], [0.119, 8.716, 8.799], [2.127, 9.571, 10.966], [2.529, 9.743, 5.544], [4.11, 5.432, 9.695], [0.84, 8.974, 7.347], [9.692, 7.372, 8.837], [9.82, 1.981, 7.876], [0.315, 0.647, 5.856], [1.23, 8.637, 9.996], [5.934, 2.507, 5.45], [5.158, 8.145, 8.214], [7.368, 4.31, 10.29], [8.581, 1.494, 10.34], [3.17, 1.239, 8.846], [2.674, 2.24, 11.973], [5.305, 6.587, 7.832], [3.68, 7.633, 12.806], [7.894, 6.068, 7.351], [8.451, 4.325, 17.185], [7.062, 10.428, 5.404], [6.47, 3.178, 9.482], [6.581, 5.103, 5.292], [7.075, 1.338, 7.602], [5.059, 8.904, 5.167], [7.426, 7.683, 5.331], [5.217, 8.004, 9.841], [9.105, 4.973, 15.862], [6.088, 0.578, 10.021], [1.805, 2.728, 10.68], [0.003, 4.905, 5.879], [1.467, 10.311, 6.629], [2.9, 5.617, 5.673], [6.392, 8.9, 7.472], [5.436, 4.038, 5.758], [6.939, 4.781, 17.603], [4.57, 6.497, 11.984], [6.919, 8.262, 12.287], [0.161, 3.307, 5.726], [8.515, 2.015, 5.553], [1.115, 4.066, 11.218], [3.346, 8.835, 11.746], [1.324, 10.186, 12.252], [0.583, 1.691, 10.258], [10.434, 10.239, 13.214], [6.105, 1.703, 8.861], [7.073, 1.446, 5.984], [10.377, 5.223, 7.478], [4.625, 1.343, 8.181], [3.629, 8.592, 5.837], [8.727, 4.808, 9.471], [6.535, 8.962, 5.833], [9.963, 1.967, 6.256], [4.356, 5.309, 8.097], [7.103, 8.935, 14.9], [9.2, 5.596, 5.158], [6.204, 8.976, 13.549], [2.952, 0.162, 10.066], [5.154, 6.449, 10.487], [9.727, 10.068, 9.114], [1.372, 5.433, 5.205], [4.016, 4.548, 5.086], [2.956, 5.472, 7.299], [5.168, 4.098, 7.373], [2.117, 0.875, 7.703], [0.94, 6.431, 20.063], [3.246, 7.139, 5.266], [9.157, 5.873, 8.331], [7.778, 3.875, 11.759], [4.348, 7.463, 23.914], [4.178, 3.306, 17.302], [0.851, 10.278, 23.869], [6.195, 8.017, 19.399], [0.653, 6.598, 16.549], [0.85, 3.658, 22.379], [4.351, 8.909, 22.392], [2.472, 0.561, 14.982], [6.103, 5.073, 21.897], [2.877, 9.909, 19.582], [2.881, 7.977, 18.707], [8.485, 9.981, 17.278], [4.35, 3.657, 22.381], [5.924, 10.086, 18.636], [9.492, 7.649, 18.811], [6.102, 10.323, 21.907], [0.85, 5.023, 23.854], [7.848, 10.277, 23.868], [7.852, 5.024, 23.854], [2.601, 5.072, 21.898], [8.226, 1.048, 19.829], [4.709, 8.316, 13.894], [0.997, 7.524, 18.269], [7.848, 2.219, 23.91], [4.026, 2.567, 14.367], [7.848, 7.464, 23.912], [4.043, 1.037, 20.117], [6.099, 6.319, 23.484], [9.478, 9.836, 19.254], [4.348, 2.217, 23.912], [0.85, 8.911, 22.394], [9.434, 2.599, 19.325], [6.214, 4.619, 19.645], [2.601, 2.543, 22.097], [9.6, 7.796, 22.102], [7.85, 8.91, 22.393], [9.599, 10.323, 21.912], [3.045, 6.093, 20.011], [6.099, 7.796, 22.101], [2.6, 10.324, 21.91], [9.599, 6.318, 23.484], [9.598, 1.076, 23.493], [2.6, 6.319, 23.484], [0.92, 9.279, 20.114], [9.381, 5.938, 19.988], [0.85, 2.22, 23.908], [6.091, 0.979, 20.024], [6.1, 1.072, 23.491], [4.207, 4.199, 20.319], [0.852, 4.62, 15.968], [10.408, 9.292, 14.525], [6.327, 7.9, 17.387], [0.087, 1.056, 18.785], [4.47, 8.789, 20.358], [1.396, 2.853, 16.777], [9.599, 2.544, 22.098], [4.354, 10.275, 23.866], [2.781, 0.587, 17.874], [4.351, 5.023, 23.854], [2.534, 5.267, 18.343], [6.087, 2.692, 19.192], [8.076, 3.931, 20.324], [3.675, 1.674, 16.301], [9.601, 5.072, 21.896], [6.098, 2.544, 22.098], [7.849, 3.658, 22.379], [2.601, 7.798, 22.102], [0.383, 9.22, 17.416], [6.566, 9.784, 16.75], [2.6, 1.074, 23.492], [7.788, 9.007, 20.277], [0.85, 7.464, 23.913], [9.274, 7.877, 15.927], [0.617, 3.445, 20.251], [2.587, 2.796, 19.129], [4.402, 5.475, 16.843], [7.418, 6.399, 19.916], [2.741, 5.035, 15.431], [5.915, 10.482, 12.949], [2.808, 2.726, 9.404], [0.602, 4.174, 14.061], [9.569, 4.781, 18.379], [3.733, 0.8, 13.326], [10.242, 1.249, 13.78], [8.77, 2.721, 17.355], [7.517, 9.961, 11.042], [5.225, 0.53, 15.96], [4.962, 6.288, 19.182], [2.717, 4.542, 13.168], [9.742, 3.103, 12.432], [0.307, 0.779, 16.318], [9.259, 9.866, 12.166], [2.443, 6.856, 13.358]]}, "structure_after_r2SCAN": {"cell_angstrom": [10.5, 10.5, 29.0], "elements": "O Si Si O Si Si O O O O O O O O Si Si O Si O O Si O Si O O O O O O O O O Si Si Si Si O Si O O O O O O O O O Si Si Si O O Si O Si Si Si O O Si O Si O O O O O O O O Si O O O O Hf O Hf Hf O O Hf O O Hf O O O O O O O O O Hf O O O O Hf Hf O Hf Hf Hf O O Hf O Hf O O Hf Hf Hf O Hf O Hf Hf O Hf O O O O O O O O O O O O Hf O O Hf O O Hf Hf O O Pm O Pm Pm O O O O O O Ce O O Ce O O Pm Pm Pm O O", "tags": "001111010100100111101010100001111000001110011111100001000101111000001001212112212111211222221112121212211222212222211212111111122121111222211212111111111111111111111", "positions_angstrom": [[3.792, 8.636, 7.473], [7.759, 6.128, 5.74], [9.754, 1.216, 9.305], [6.614, 5.655, 10.435], [0.148, 8.697, 8.798], [2.162, 9.569, 10.922], [2.529, 9.743, 5.544], [4.147, 5.415, 9.702], [0.84, 8.974, 7.347], [9.696, 7.37, 8.843], [9.82, 1.981, 7.876], [0.315, 0.647, 5.856], [1.284, 8.602, 9.97], [5.934, 2.507, 5.45], [5.158, 8.145, 8.214], [7.461, 4.245, 10.329], [8.383, 1.382, 10.069], [3.16, 1.286, 8.839], [2.719, 2.317, 11.87], [5.305, 6.587, 7.832], [3.721, 7.625, 12.777], [7.894, 6.068, 7.351], [9.025, 4.613, 16.691], [7.062, 10.428, 5.404], [6.473, 3.162, 9.542], [6.581, 5.103, 5.292], [7.075, 1.338, 7.602], [5.059, 8.904, 5.167], [7.426, 7.683, 5.331], [5.249, 7.969, 9.835], [9.244, 5.524, 15.391], [5.962, 0.562, 10.057], [1.674, 2.732, 10.68], [0.003, 4.905, 5.879], [1.467, 10.311, 6.629], [2.9, 5.617, 5.673], [6.392, 8.9, 7.472], [5.436, 4.038, 5.758], [7.507, 4.878, 17.285], [4.605, 6.456, 11.969], [6.98, 8.201, 12.082], [0.161, 3.307, 5.726], [8.515, 2.015, 5.553], [1.026, 4.061, 11.334], [3.381, 8.848, 11.727], [1.354, 10.268, 12.14], [0.482, 1.696, 10.256], [10.476, 10.468, 13.066], [6.124, 1.68, 8.896], [7.073, 1.446, 5.984], [10.377, 5.223, 7.478], [4.625, 1.343, 8.181], [3.629, 8.592, 5.837], [8.749, 4.795, 9.448], [6.535, 8.962, 5.833], [9.963, 1.967, 6.256], [4.356, 5.309, 8.097], [7.346, 8.929, 14.632], [9.2, 5.596, 5.158], [6.331, 8.926, 13.373], [2.98, 0.183, 10.053], [5.226, 6.416, 10.478], [9.769, 10.042, 9.115], [1.372, 5.433, 5.205], [4.016, 4.548, 5.086], [2.956, 5.472, 7.299], [5.168, 4.098, 7.373], [2.117, 0.875, 7.703], [1.571, 6.595, 19.58], [3.246, 7.139, 5.266], [9.157, 5.873, 8.331], [7.998, 3.834, 11.765], [5.006, 7.67, 23.516], [4.864, 3.273, 17.019], [1.509, 10.484, 23.471], [6.882, 8.181, 19.008], [1.189, 6.812, 16.318], [1.508, 3.865, 21.981], [5.009, 9.116, 21.994], [2.772, 0.645, 14.75], [6.76, 5.28, 21.499], [3.581, 10.075, 19.286], [3.498, 8.093, 18.393], [9.017, 10.429, 16.856], [5.008, 3.864, 21.983], [6.438, 10.231, 18.227], [10.072, 7.889, 18.452], [6.76, 10.53, 21.509], [1.507, 5.23, 23.456], [8.506, 10.484, 23.47], [8.51, 5.231, 23.456], [3.258, 5.278, 21.5], [8.898, 1.316, 19.442], [4.838, 8.297, 13.792], [1.582, 7.908, 17.914], [8.506, 2.426, 23.512], [4.32, 2.634, 14.001], [8.506, 7.671, 23.514], [4.731, 1.241, 19.818], [6.757, 6.526, 23.086], [10.096, 10.125, 18.895], [5.006, 2.424, 23.514], [1.508, 9.118, 21.996], [10.094, 2.862, 18.852], [6.865, 4.785, 19.317], [3.259, 2.75, 21.698], [10.258, 8.003, 21.704], [8.508, 9.117, 21.995], [10.257, 10.53, 21.514], [3.631, 6.216, 19.5], [6.757, 8.003, 21.703], [3.257, 10.531, 21.511], [10.257, 6.525, 23.086], [10.256, 1.283, 23.095], [3.258, 6.526, 23.086], [1.555, 9.487, 19.719], [10.026, 6.118, 19.572], [1.508, 2.426, 23.51], [6.758, 1.109, 19.627], [6.757, 1.279, 23.093], [4.836, 4.372, 19.894], [1.916, 4.892, 16.052], [10.522, 9.59, 14.416], [7.386, 8.137, 17.079], [0.686, 1.297, 18.366], [5.158, 8.95, 19.981], [2.175, 2.921, 16.582], [10.257, 2.751, 21.7], [5.012, 10.482, 23.468], [3.414, 0.714, 17.656], [5.009, 5.23, 23.456], [3.156, 5.288, 17.839], [6.791, 2.863, 18.888], [8.778, 4.167, 19.913], [4.079, 1.781, 15.988], [10.259, 5.278, 21.498], [6.756, 2.751, 21.7], [8.506, 3.865, 21.981], [3.258, 8.004, 21.704], [0.853, 9.512, 17.057], [7.133, 10.058, 16.357], [3.258, 1.281, 23.094], [8.383, 9.287, 19.882], [1.508, 7.67, 23.515], [9.619, 7.995, 15.849], [1.274, 3.649, 19.809], [3.293, 2.877, 18.823], [5.28, 5.358, 16.561], [8.068, 6.592, 19.552], [3.614, 5.188, 15.131], [6.041, 10.429, 12.777], [2.675, 2.753, 9.376], [1.214, 4.32, 14.284], [10.182, 5.028, 17.879], [3.932, 0.835, 13.018], [10.404, 1.532, 13.572], [9.483, 3.02, 16.771], [7.565, 9.95, 10.872], [5.638, 0.623, 15.617], [5.601, 6.444, 18.685], [3.03, 4.532, 12.966], [9.915, 3.674, 12.975], [0.673, 1.004, 15.968], [9.252, 10.092, 12.102], [2.462, 6.821, 13.238]]}, "notes_on_the_results": {"known_limit": "Where our DFT code holds a lanthanide's 4f shell in the core, it uses pslibrary's PAW files with an added f projector. That projector was set by agreement with VASP, so a repeat in VASP isn't wholly independent. "}, "run_times": ["melt and quench of 2 cells with the learned potential PET-MAD, 64 runs (165 atoms): 2,588 to 6,067 s each on 4 vCPUs (AMD EPYC, Intel Xeon).", "r²SCAN relaxation in our DFT code, 128 runs (165 atoms): 529 to 2,604 s each on 16 vCPUs (AMD EPYC, Intel Xeon).", "HSE06 single point in our DFT code, 4 runs (165 atoms): 817 to 1,322 s each on 16 vCPUs (AMD EPYC, Intel Xeon)."]}